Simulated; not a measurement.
{"formula": "TaNSe", "space_group": "R-3m", "property": "band gap under pressure", "method": {"name": "r²SCAN+rVV10, from cells of slightly less and more volume with the shape and atoms relaxed, at 0 K", "program": "dft", "known_error": "In our tests of r²SCAN on nine mostly stiff crystals without moments, the gap's dE/d ln V was on average 1.0 eV from the measured one and its dE/dP 7 meV per GPa, though a soft crystal's error per GPa can be many times that."}, "notes": ["Its molecules, chains or layers are only weakly bound to one another, so the modulus, and any slope per GPa, is rough.", "The remaining notes are on the crystal's structure and ground state.", "With spin–orbit coupling a gap in r²SCAN+rVV10 is usually too narrow, so it needn't be nearer the real one than the gap without."], "caution": "Some of these results are doubtful; see the notes after them.", "structure": {"cell": {"a": 3.47, "c": 28.501}, "sites": [["Ta", "6c", 0, 0, 0.1189], ["N", "6c", 0, 0, 0.1945], ["Se", "6c", 0, 0, 0.3905]], "relaxed_in": "r²SCAN+rVV10", "starting_structure": "a calculated one from the Alexandria database"}, "values": {"gap_slope_with_pressure_meV_per_GPa": -17.8, "gap_slope_with_log_volume_eV": 0.81, "least_direct_gap_slope_with_log_volume_eV": 0.18, "hydrostatic_bulk_modulus_GPa": 45.4}, "ground_state": {"method": "r²SCAN+rVV10", "program": "dft", "energy_above_hull_meV_per_atom": 0, "band_gap_eV": 0.2, "band_gap_with_spin_orbit_eV": 0.0, "magnetic_order": "none"}, "notes_on_the_results": {"notes": ["With 1% less and more volume (steps of 0.01 in ln V), and the shape and atoms relaxed, the pressure changes by +0.50 and −0.41 GPa, which is a bulk modulus of 45.4 GPa. Each 1% of volume changes a by 0.09% and c by 0.83%.", "The r²SCAN+rVV10 gap changes by −8 meV when squeezed and by +8 meV when stretched, so dE/d ln V is 0.81 eV and dE/dP is −17.8 meV per GPa.", "The least direct gap changes by −1 meV when squeezed and by +2 meV when stretched, so its dE/d ln V is 0.18 eV and its dE/dP is −4.1 meV per GPa.", "A slope of under 1 eV in the volume is within the method's error, so even its sign is unsure.", "Spin–orbit coupling closes the gap in r²SCAN+rVV10, so these values, which leave it out, may be far off.", "The remaining notes are on the crystal's structure and ground state.", "The crystal's relaxation moved far from the starting structure.", "In r²SCAN+rVV10, a gap as narrow as this crystal's is often half the real one, or less.", "Spin–orbit coupling takes the ground state's density of states at the Fermi level from 0.00 to 0.05 per eV per atom."]}, "run_times": {"this_property": ["r²SCAN+rVV10 relaxation in a fixed cell, 5 runs (6 atoms, 432 k-points): from 6 s (1 step) to 8 s (5 steps) on 16 vCPUs (AMD EPYC), summing to 33 s.", "r²SCAN+rVV10 single point with band energies, 3 runs (6 atoms, 338 k-points, bands at 147 k-points): 13 to 14 s each on 4 vCPUs (AMD EPYC), summing to 41 s.", "Together these used 12 vCPU-minutes."]}}